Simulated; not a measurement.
{"formula": "Ba2Al2O5", "space_group": "Imma", "property": "point defect", "of": {"defect": "interstitial O"}, "method": {"name": "HSE06 supercell at one k-point, with the atoms held where r²SCAN left them after a search in PBEsol, and corrected for its size", "program": "VASP 6.6.1, with our DFT code for the band gap and the permittivities, and pydefect 0.10.1 for the correction", "known_error": "This sort of defect wasn't checked systematically, but donors' levels deeper than 0.1 eV were 0.3 eV from measured ones on average, and anion vacancies' 0.5 eV; it binds localised holes less deeply than our study in r²SCAN, by up to 2 eV in the widest gaps."}, "notes": ["Charges from 0 to −2 were calculated, in a supercell of 90 atoms whose images lie 11.7 Å apart. There, at one mean-value k-point, away from Γ, VASP relaxed eight defect structures with PBEsol, and then, with r²SCAN, the best at each charge that the defect held. A relaxation stops, often at its first step in the second functional, once it is predicted to gain under 4 meV more in the first or 8 meV in the second, and that gain is counted. One that runs out of steps may have up to 50 meV left. The size correction (after Kumagai and Oba) uses a static permittivity of 20 to 25 by axis.", "Each charge's spin was chosen at a k-point that splits degenerate levels, and in PBEsol unless another came close there, so a higher one may be the true one. Only its likeliest places were calculated, so a lower one may have been missed. Only the nearest neighbours are listed, so longer bonds may be left out.", "The remaining notes are on the crystal's structure and ground state.", "The gap in r²SCAN is typically 20 to 30% too narrow, by our tests."], "caution": "Some of these results are doubtful; see the notes after them.", "structure": {"cell": {"a": 5.687, "b": 14.811, "c": 5.812}, "sites": [["Ba", "8h", 0, 0.1184, 0.5072], ["Al", "4a", 0, 0, 0], ["Al", "4e", 0, 0.25, 0.0748], ["O", "4c", 0.25, 0.25, 0.25], ["O", "8g", 0.25, 0.0063, 0.25], ["O", "8h", 0, 0.1399, 0.9576]], "relaxed_in": "r²SCAN", "starting_structure": "a guess, made by putting other elements into a known structure and scaling its cell"}, "values": {"host_band_gap_eV": 4.16, "stable_charges": [0, -1, -2], "further_charges_may_be_stable": true, "transition_levels": [{"charges": "0/-1", "above_valence_band_eV": null, "below_conduction_band_eV": null}, {"charges": "-1/-2", "above_valence_band_eV": 1.13, "below_conduction_band_eV": 3.03}]}, "ground_state": {"method": "r²SCAN", "program": "our DFT code", "energy_above_hull_meV_per_atom": 141, "magnetic_order": "none"}, "notes_on_the_results": {"notes": ["The perfect crystal gains by a distortion that a defect or a carrier set off in another calculation, so it is probably unstable at 0 K, and these numbers are for the undistorted form.", "VASP then ran HSE06 on three of the defect's structures and on the perfect cell, with the atoms held. Those are the states that were stable in r²SCAN or might become so, and the hybrid hasn't tested any other charge. The valence-band top is the perfect cell's highest level, moved by r²SCAN's step from its k-point to the true top, and the gap of 4.2 eV is HSE06's by our DFT code.", "As the Fermi level rises through the gap, the defect's charge goes from 0 to −1, then −2. (0/−1) isn't settled: at a charge of 0, a further hole may well be held like the one before it, but this method can't show by how much. (−1/−2) lies 1.13 eV above the valence-band top and 3.03 eV below the conduction-band bottom. It isn't known whether the defect can turn positive.", "Counting from the valence-band top, the study from r²SCAN's energies, in the same gap, has (0/−1) not settled; (−1/−2) at 1.54 eV. That study's energy at a charge of −1 isn't plain r²SCAN's, whose self-interaction tends to spread a carrier. The trapped hole's energy is taken from its orbital, as calculated in the same structure without that carrier.", "At a charge of −2, it has 2 Al at 1.97 Å and 4 Ba at 2.76 Å. At a charge of −1, with one unpaired electron and 87% of the atoms' spin on two O, it has 1 Al at 1.78 Å and 1 Ba at 2.64 Å.", "With self-interaction taken out, the study in r²SCAN traps a hole 1.54 eV from the valence-band top, at a charge of −1. Methods can differ by half an eV or more on such a carrier, even on one structure.", "HSE06 often makes so wide a gap too narrow, by a few tenths of an eV or, in the widest, by over 2 eV, so levels may lie further from one edge or both than is given, and one just inside the true gap may be missed.", "The remaining notes are on the crystal's structure and ground state.", "The crystal's relaxation began in space group Ima2 with 18 atoms in the primitive cell, and ended within 0.03 Å of the higher symmetry of space group Imma."]}, "run_times": {"this_property": ["Our DFT code, r²SCAN single point (18 atoms, 36 k-points): 5 s on 4 vCPUs (AMD EPYC).", "Our DFT code, HSE06 single point with band energies (18 atoms, 32 k-points, bands at 1 k-point): 53 s on 16 vCPUs (AMD EPYC).", "Our DFT code, r²SCAN single point with band energies (18 atoms, 75 k-points, bands at 4 k-points): 8 s on 4 vCPUs (AMD EPYC).", "Our DFT code, r²SCAN DFPT Γ-point phonons, permittivity and Born charges with their ground state (18 atoms, 36 k-points, further k-points of its own for the field's response): 25 s on 16 vCPUs (AMD EPYC).", "pydefect, finite-size charge corrections, 17 runs: 2 to 3 s each on 4 vCPUs, summing to 40 s.", "Its runs, timed or not, include those on the perfect crystal, and the semilocal search for the defect's structures."]}}